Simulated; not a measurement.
{"material": "amorphous Hf₆₀Zr₂₈Ti₁₂ oxide", "nominal_atomic_percent": {"Hf": 20.0, "O": 66.67, "Ti": 4.0, "Zr": 9.33}, "how_its_cells_were_made": "The learned potential PET-MAD-S 1.6 cooled 6 melts of about 100 atoms (starting temperature 4100 to 4400 K) at 91 to 98 K/ps, with its pressure corrected to DFT's, to 45% of their starting temperature, and then to 300 K in a few ps. VASP, in r²SCAN+rVV10 without spin, then relaxed each glass's atoms and volume at 0 K. Springs kept the hot anions from pairing. So fast a quench leaves more disorder than a real glass has, and the composition may really crystallise or unmix.", "cell": "Number 1 of 6. One cell's values scatter about the glass's.", "atoms_in_the_cell": {"Hf": 20, "O": 66, "Ti": 4, "Zr": 9}, "structure": {"method": "A learned potential's quench, last relaxed in r²SCAN+rVV10 by our DFT code.", "cubic_cell_side_angstrom": 10.607, "positions_angstrom": {"Hf": [[7.06, 7.92, 5.36], [7.68, 7.85, 1.59], [6.16, 2.96, 9.08], [8.08, 5.48, 9.25], [1.45, 2.95, 2.53], [9.89, 5.34, 3.24], [2.17, 0.8, 4.79], [0.14, 8.49, 5.1], [5.86, 5.22, 6.74], [4.73, 2.67, 4.86], [4.57, 7.27, 3.47], [3.45, 8.29, 6.62], [6.22, 8.3, 8.85], [8.61, 10.57, 9.93], [7.85, 0.86, 6.56], [8.7, 3.12, 0.94], [3.05, 2.4, 10.48], [3.61, 9.06, 0.8], [4.07, 0.49, 8.15], [1.18, 8.47, 9.18]], "O": [[1.45, 5.24, 2.76], [3.03, 7.46, 2.01], [7.24, 6.85, 7.55], [2.09, 1.51, 8.81], [9.75, 0.02, 6.35], [9.74, 1.34, 0.61], [8.77, 9.55, 1.12], [1.99, 9.49, 5.27], [1.78, 9.2, 0.29], [3.63, 1.45, 6.37], [7.03, 9.85, 5.73], [10.26, 3.73, 1.97], [9.6, 5.6, 7.56], [0.41, 6.61, 4.52], [4.72, 9.16, 2.47], [0.22, 3.21, 8.06], [2.54, 9.65, 7.97], [5.25, 4.82, 8.67], [9.14, 6.75, 2.05], [7.79, 4.29, 2.45], [7.35, 1.7, 10.46], [5.91, 6.33, 5.0], [6.51, 1.45, 4.86], [2.12, 3.88, 0.83], [7.1, 4.26, 10.59], [5.72, 3.19, 3.18], [3.98, 5.28, 3.04], [5.05, 9.42, 7.61], [8.13, 9.1, 8.37], [2.44, 1.49, 1.48], [0.25, 8.37, 7.18], [0.75, 1.16, 3.38], [9.63, 4.51, 10.12], [7.08, 8.53, 3.47], [8.96, 7.7, 5.75], [3.95, 4.24, 6.14], [4.17, 0.27, 10.32], [2.77, 3.02, 4.12], [2.49, 4.34, 8.96], [7.42, 4.1, 7.91], [8.63, 4.81, 4.76], [8.83, 1.34, 8.37], [1.17, 1.85, 6.2], [4.88, 8.69, 5.05], [6.41, 0.51, 2.18], [7.27, 7.09, 10.26], [4.23, 5.34, 0.45], [2.25, 7.05, 8.01], [1.4, 4.78, 6.58], [0.4, 3.9, 4.43], [10.08, 7.15, 9.32], [4.06, 0.78, 4.03], [6.22, 1.25, 7.9], [5.06, 2.65, 0.46], [6.35, 3.72, 5.56], [9.91, 9.4, 3.62], [10.49, 10.08, 9.22], [6.57, 9.82, 10.28], [8.73, 2.46, 5.65], [4.46, 7.92, 10.01], [4.74, 6.94, 7.51], [8.49, 1.91, 2.93], [4.23, 2.52, 8.64], [1.81, 6.4, 10.39], [3.1, 6.94, 5.05], [6.06, 6.59, 2.12]], "Ti": [[9.26, 7.7, 7.65], [2.63, 5.74, 1.39], [5.86, 0.81, 0.59], [7.58, 3.18, 4.13]], "Zr": [[0.14, 0.99, 7.84], [3.72, 6.07, 9.17], [2.23, 5.17, 4.72], [10.0, 3.97, 6.17], [2.48, 3.1, 7.33], [5.78, 10.31, 3.97], [9.67, 0.37, 2.46], [5.7, 4.62, 1.76], [0.58, 5.19, 8.93]]}}, "density": {"method": "The volume that VASP's r²SCAN+rVV10 gave after the learned potential's quench.", "known_error": "It was 4% from the measured density (root mean square) in 45 oxide glasses and dense films.", "g_per_cm3": 7.84}, "thermal_conductivity": {"method": "Calculated by the harmonic theory of Allen and Feldman, in r²SCAN+rVV10 without spin, by our plane-wave PAW DFT code. That relaxed the cell's atoms again at its volume, to 0.003 eV/Å, and found its force constants by perturbation theory, at 500 eV and Γ. They were interpolated to 4×4×4 wavevectors, with the long-ranged forces of the Born charges. A mode's diffusivity sums its couplings to the others by the heat flux, and we gave that sum's delta function a Gaussian's standard deviation of 1.2 meV, which is four spacings of the lower half of the modes. The modes have Bose–Einstein statistics, and the structure is frozen at every temperature. Anharmonicity, the long free paths of sound waves, any electrons' heat and a film's interfaces are left out.", "known_error": "It usually reads low, and it failed its check on films. For about 55 bulk oxide glasses at room temperature, it gave a median 0.8 of the measured value, and 0.65 to 1.1 for eight in ten. About a quarter of those were measured as diffusivities, which we multiplied by our own heat capacities. For 19 oxide and nitride films the median was 0.8 too, but that range was 0.5 to 1.6, and it predicted the changes between one laboratory's films no better than assuming none. In–Zn and In–Ga–Zn oxides read 0.45 to 0.75, and no oxide of Hf or Zr could be checked. Other temperatures are nearly unchecked, and the cold values can be much lower still, as Si₃N₄'s was at 100 K.", "at_300_k_w_per_m_k": 0.871, "along_x_y_and_z_at_300_k_w_per_m_k": [0.906, 0.88, 0.825], "by_temperature_w_per_m_k": {"100 K": 0.403, "150 K": 0.576, "200 K": 0.707, "250 K": 0.803, "300 K": 0.871, "400 K": 0.955, "500 K": 1.0, "600 K": 1.03}}, "dielectric_response": {"method": "Perturbation theory in r²SCAN+rVV10 by our DFT code, on a shifted 2×2×2 mesh, with the ions' part from the harmonic modes at Γ. One soft mode can dominate that part in a cell.", "known_error": "These weren't themselves checked against measurements. In 356 oxide cells both constants were a median 2% above those of a method in VASP, whose static constant erred by about 25% against measured oxides. That one was 1.6 to 1.8 times too high for five of nine films with much La or Zr, and only 0.4 to 0.6 of the four highest measured constants, those of Nb₂O₅, SrTa₂O₆, LaLuO₃ and a bismuth borate.", "electronic_dielectric_constant": 4.66, "static_dielectric_constant": 21.8, "mean_born_charges_e": {"Hf": 5.05, "O": -2.52, "Ti": 4.76, "Zr": 5.13}}, "run_times": ["r²SCAN+rVV10 relaxation, perturbation theory with a field and Allen–Feldman sums in our DFT code (99 atoms): 737 s on 16 vCPUs (AMD EPYC)."]}